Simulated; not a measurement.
{"reaction": "[Hf(OH)₄(H₂O)₂] + CH₂O₂ ⇌ [Hf(CHO₂)(OH)₃(H₂O)₂] + H₂O", "what": "Exchange of hydroxide, oxide or water for CH₂O₂, to give Hf(IV) with 1 × formate, at a net charge of 0", "ligand": {"name": "formate", "as_a_neutral_molecule": "CH₂O₂", "SMILES_without_its_movable_protons,_and_with_its_donors_numbered": "[O-:1]C=[O:2]"}, "about": "An equilibrium in water at 25 °C and infinite dilution, of the sort that decides what wet etches, cleans and polishes dissolve and keep in solution. A complex here has one central atom, and is given in its lowest form found, with whatever number of bound waters that has. Ions and ligands are crossed to fill series, so many of these species would really precipitate, polymerise or react further, or form too slowly to be seen, and none of that is considered.", "series": ["Exchange of hydroxide, oxide or water for CH₂O₂, to give M(IV) with 1 × formate, at a net charge of 0", "Exchange of hydroxide, oxide or water for L, with a charge of 0, to give Hf(IV) with 1 × L, at a net charge of 0", "Exchange of hydroxide, oxide or water for CH₂O₂, to give Hf(IV) with n × formate, at a net charge of 0", "Exchange of hydroxide, oxide or water for CH₂O₂, to give Hf(IV) with 1 × formate, at a net charge of q"], "method": {"solvent": "There are two models of the water, both inside a continuum. The fuller one gives each solute 12 explicit outer waters, beyond any that are bound to its centre. The other has no outer waters. The continuum has no hydrogen bonds, and hydrates small or highly charged ions too weakly, so without outer waters a reaction that neutralises charge is often too favourable by many powers of ten.", "structures": "The learned potential OrbMol-v2, with a cheap continuum and corrections from DFT, searched the number of bound waters, the donors, the protons' places, the shape and the conformation. The lowest forms were then relaxed in B3LYP-D4 by PySCF, in C-PCM water with SMD's radii, with def2-SVP on H to F, def2-TZVP on heavier atoms (less the main groups' f functions), and diffuse functions on N, chalcogens and halogens. They were ranked by their free energy in ωB97M-V, the main method, less 8 kJ/mol for each bound water, which is our estimate of its gain from outer waters. The lowest was given outer waters, as were any close second and any likely form with one or two more bound waters, which may last only among outer ones. The lowest of those was then taken, by that method and the potential's vibrations, or by DFT's own where those were in doubt. It's used in every method. The model with no outer waters uses the form from which that cluster was begun, which needn't be its own lowest. Except under its clusters, a species is described below as it is with no outer waters.", "outer_waters": "The learned potential searched about 250 arrangements of the outer waters on that form, and B3LYP-D4 relaxed the whole of the likeliest cluster in which the solute keeps its protons and ligands. Its vibrations are from one-sided differences of DFT's forces, less the potential's estimate of their anharmonic error. A solute X has the chemical potential of X(H₂O)₁₂, less that of (H₂O)₁₂ at a twelfth of the liquid's concentration. One minimum so stands for the liquid's many arrangements. Bound waters may come off as it relaxes, which leaves more than 12 outer ones, and those further ones are subtracted at water's own chemical potential. The solute's conformation isn't searched again among the waters, so it may keep an inner hydrogen bond that they would really open. A free ligand, or an ion with only water's ligands, usually has the mean of two or three independent searches. Any CCSD(T) value with outer waters is ωB97M-V's, plus what CCSD(T) changes in the reaction without them, in which each proton is for this counted as H₃O⁺ less H₂O. There is none if a species has another form among the waters.", "free_energies": "All methods share the terms for nuclear motion: a rigid rotor with B3LYP-D4's unscaled harmonic vibrations, from differences of its forces, with Grimme's free-rotor entropy for modes under about 100 cm⁻¹. Small imaginary wavenumbers, which waters' nearly free turns often give, count as real. The terms include the spin's multiplicity and the symmetry number, which for a complex and its clusters is that of its donors on the nearest ideal polyhedron, halved if it's chiral and its ligand isn't. A linear complex has the whole molecule's, if that is larger. Other forms, conformers and orbital degeneracy aren't counted. Solutes are at 1 mol/L, and water is the pure liquid.", "stand_ins": "So it searched again, with a closed-shell element standing in for the centre, for the outer waters of [Hf(OH)₄(H₂O)₂], and for the outer waters of [Hf(CHO₂)(OH)₃(H₂O)₂]. DFT relaxed both results with the real element, and the second was taken if it was clearly lower or a new form.", "energies": "Final energies are single points by PySCF, in the def2-TZVPD basis with density fitting, in SMD's continuum of water at 25 °C, with SMD18's radii for Br and I and at least 2 Å for each metal. Elements past Kr have def2's scalar-relativistic core potentials, and there is no other relativity, no spin–orbit coupling and no counterpoise correction. The second continuum is C-PCM, with 1.2 times the van der Waals radii (1.32 Å for H, and at least 2.4 Å for metals) and no surface tensions. The values in a vacuum are on the same structures. There most ions with two or more negative charges don't bind their last electrons, which only the basis holds in. CCSD(T) is a composite estimate of its basis limit in a vacuum, with ωB97M-V's solvation energy added: Hartree–Fock in quadruple zeta, MP2's correlation extrapolated from triple and quadruple zeta (both by PySCF), and Psi4's DLPNO-CCSD(T) less its local MP2 in triple zeta, with its normal cut-offs, but for a tight one on pairs and looser ones on triples. The bases are jun-cc-pV(n+d)Z for H, B to F and Al to Cl, cc-pwCVnZ for the d block, and aug-cc-pwCVnZ less its highest diffuse shell for the heavier p block, with core potentials from Cu on. The d block's outer cores and the heavier p block's d shells are correlated, and other cores are frozen. On 14 small reactions of ours, the local approximation was 0.014 eV (0.6% of their mean size) from canonical CCSD(T) on average, and at most 0.04 eV (3%), and bound every complex a little too weakly.", "water": "With outer waters, a water molecule's chemical potential is the step from (H₂O)₁₂ to (H₂O)₁₃, by the means of about 16 searches of each. Without them, it's that of one molecule in the continuum, at 55.34 mol/L.", "properties": "Charges, spins and Wiberg's bond orders are of ωB97M-V's orbitals in SMD, in intrinsic atomic orbitals that are built on the free atoms' Hartree–Fock orbitals. The frontier levels are that calculation's too, where the lowest empty one is often a diffuse state, and the dipole is about the centre of mass.", "tests": "Of 464 species that were searched again with twice the starts, 13 came out over 14 kJ/mol lower with outer waters, which is 2.5 powers of ten in a constant, and 13 as much higher. The largest fall was 25 kJ/mol. Of 925 searches of outer waters on ions that had several, 1 ended over 25 kJ/mol above their middle one, or the lower of two. Such a stray is left out, but wouldn't be noticed in a complex with a ligand, which nearly always has only one. In 189 reactions with no outer waters, ωB97M-V/def2-QZVPPD was 2.9 kJ/mol from the main method on average (4.2% of their free energies' mean size). In 189 reactions with no outer waters, ωB97M-V by Psi4 was 0.9 kJ/mol from the main method on average (1.3% of their free energies' mean size).", "runs": "The runs below include those on rival forms, whose warnings needn't apply to the forms that are used."}, "results": [{"model": "with 12 outer waters", "equation": "[Hf(OH)₄(H₂O)₂] + CH₂O₂ ⇌ [Hf(CHO₂)(OH)₃(H₂O)₂] + H₂O", "known_error": "We found too few measured constants of this sort to check it. As a rough guide, this is the check of our binding constants. Against 553 binding constants that were measured, or follow from measured constants, ωB97M-V's values with 12 outer waters were 2.5 powers of ten off on average (50% of their mean size), with a mean error of +1.8.", "scatter": "Independent searches of one solute's outer waters scatter by about 6 kJ/mol, which here is a standard deviation of about 1.3 in the value.", "log₁₀ K of exchange": {"ωB97M-V": 5.3, "PBE0-D3(BJ)": 5.7, "r²SCAN-D4": 4.9, "CCSD(T)": 4.9}, "agreement": "The 4 methods agree in sign, and span 0.8, or 15% of ωB97M-V's value. They share the structures and the model of the water, whose errors aren't in that spread."}, {"model": "with no outer waters", "equation": "[Hf(OH)₄(H₂O)₂] + CH₂O₂ ⇌ [Hf(CHO₂)(OH)₃(H₂O)₂] + H₂O", "known_error": "We found too few measured constants of this sort to check it. As a rough guide, this is the check of our binding constants. Against 553 binding constants that were measured, or follow from measured constants, ωB97M-V's values with no outer waters were 9.3 powers of ten off on average (185% of their mean size), with a mean error of +9.3.", "log₁₀ K of exchange": {"ωB97M-V": 6.2, "PBE0-D3(BJ)": 6.8, "r²SCAN-D4": 6.6, "LC-ωPBE-D3(BJ)": 6.5, "CCSD(T)": 5.8}, "agreement": "The 5 methods agree in sign, and span 1.0, or 16% of ωB97M-V's value. They share the structures and the model of the water, whose errors aren't in that spread.", "in_another_continuum": {"ωB97M-V in C-PCM": 6.3}}], "free_energy's_parts_kJ_per_mol": {"ωB97M-V energy in a vacuum": -101.2, "ωB97M-V SMD solvation": 49.2, "B3LYP-D4 nuclear motion, with spin and symmetry": 16.4, "total with no outer waters": -35.6, "ωB97M-V change to the model with outer waters": 5.4, "total with 12 outer waters": -30.2}, "species": [{"species": "[Hf(OH)₄(H₂O)₂]", "spin": "singlet", "coordination_number": 6, "shape": "distorted octahedral", "opposite_each_other": ["H₂O and OH", "H₂O and OH", "OH and OH"], "bonds_to_the_centre": [{"donor": "OH", "B3LYP-D4_lengths_Å": [2.021, 2.024, 2.038, 2.04], "ωB97M-V_bond_orders": [0.82, 0.81, 0.76, 0.76]}, {"donor": "H₂O", "B3LYP-D4_lengths_Å": [2.356, 2.368], "ωB97M-V_bond_orders": [0.29, 0.28]}], "ωB97M-V_charges_e": {"Hf": 1.69, "H₂O, on average": 0.17, "OH, on average": -0.51}, "most_positive_proton": {"on": "O", "ωB97M-V_charge_e": 0.435, "B3LYP-D4_bond_length_Å": 0.971}, "ωB97M-V_levels_eV": {"highest filled": -10.552, "lowest empty": 0.599}, "ωB97M-V_dipole_D": 15.72, "ωB97M-V_SMD_solvation_energy_kJ_per_mol": -217.2, "CCSD_T1_diagnostic": 0.015, "B3LYP-D4_zero_point_energy_kJ_per_mol": 253.5, "symmetry_number": 2, "searched": {"relaxations by the learned potential": 264, "constitutions ranked by DFT": 9, "forms that DFT began to relax": 6}, "other_forms": [{"form": "[Hf(OH)₄(H₂O)]", "spin": "singlet", "shape": "trigonal bipyramidal", "donors": {"OH": 4, "H₂O": 1}, "free_energy_above_it_with_no_outer_waters_kJ_per_mol": {"ωB97M-V": 10.7, "PBE0-D3(BJ)": 4.7, "r²SCAN-D4": 11.2, "LC-ωPBE-D3(BJ)": 7.1}}], "its_clusters_with_outer_waters": [{"hydrogen_bonds_given_to_the_outer_waters": 7, "hydrogen_bonds_taken_from_them": 5, "ωB97M-V_charge_on_them_e": 0.03, "B3LYP-D4_bonds_to_the_centre_Å": {"OH": [1.998, 2.036, 2.067, 2.097], "H₂O": [2.283, 2.369]}, "ωB97M-V_chemical_potential_less_that_with_no_outer_waters_kJ_per_mol": -18.2}, {"hydrogen_bonds_given_to_the_outer_waters": 8, "hydrogen_bonds_taken_from_them": 5, "ωB97M-V_charge_on_them_e": 0.0, "B3LYP-D4_bonds_to_the_centre_Å": {"OH": [2.013, 2.021, 2.071, 2.114], "H₂O": [2.293, 2.334]}, "ωB97M-V_chemical_potential_less_that_with_no_outer_waters_kJ_per_mol": -17.4}, {"hydrogen_bonds_given_to_the_outer_waters": 6, "hydrogen_bonds_taken_from_them": 4, "ωB97M-V_charge_on_them_e": 0.13, "B3LYP-D4_bonds_to_the_centre_Å": {"OH": [2.0, 2.057, 2.061, 2.087], "H₂O": [2.28, 2.326]}, "ωB97M-V_chemical_potential_less_that_with_no_outer_waters_kJ_per_mol": -18.5}]}, {"species": "CH₂O₂", "spin": "singlet", "the_ligands'_movable_protons_are_on": {"carboxyl O": 1}, "most_positive_proton": {"on": "O", "ωB97M-V_charge_e": 0.425, "B3LYP-D4_bond_length_Å": 0.979}, "ωB97M-V_most_negative_donor's_charge_e": -0.6, "ωB97M-V_levels_eV": {"highest filled": -11.05, "lowest empty": 1.097}, "ωB97M-V_dipole_D": 2.46, "ωB97M-V_SMD_solvation_energy_kJ_per_mol": -24.7, "CCSD_T1_diagnostic": 0.0162, "B3LYP-D4_zero_point_energy_kJ_per_mol": 87.2, "symmetry_number": 1, "searched": {"relaxations by the learned potential": 132, "constitutions ranked by DFT": 1, "forms that DFT began to relax": 2}, "its_clusters_with_outer_waters": [{"hydrogen_bonds_given_to_the_outer_waters": 1, "hydrogen_bonds_taken_from_them": 2, "ωB97M-V_charge_on_them_e": 0.05, "ωB97M-V_chemical_potential_less_that_with_no_outer_waters_kJ_per_mol": 12.0}, {"hydrogen_bonds_given_to_the_outer_waters": 1, "hydrogen_bonds_taken_from_them": 4, "ωB97M-V_charge_on_them_e": -0.02, "ωB97M-V_chemical_potential_less_that_with_no_outer_waters_kJ_per_mol": 14.7}, {"hydrogen_bonds_given_to_the_outer_waters": 1, "hydrogen_bonds_taken_from_them": 2, "ωB97M-V_charge_on_them_e": 0.06, "ωB97M-V_chemical_potential_less_that_with_no_outer_waters_kJ_per_mol": 12.6}]}, {"species": "[Hf(CHO₂)(OH)₃(H₂O)₂]", "spin": "singlet", "coordination_number": 6, "shape": "distorted octahedral", "opposite_each_other": ["H₂O and OH", "H₂O and OH", "OH and carboxyl O of CHO₂"], "bonds_to_the_centre": [{"donor": "carboxyl O of CHO₂", "B3LYP-D4_lengths_Å": [2.182], "ωB97M-V_bond_orders": [0.46]}, {"donor": "OH", "B3LYP-D4_lengths_Å": [2.0, 2.006, 2.006], "ωB97M-V_bond_orders": [0.86, 0.83, 0.85]}, {"donor": "H₂O", "B3LYP-D4_lengths_Å": [2.302, 2.34], "ωB97M-V_bond_orders": [0.33, 0.29]}], "ωB97M-V_charges_e": {"Hf": 1.72, "CHO₂": -0.59, "OH, on average": -0.47, "H₂O, on average": 0.14}, "most_positive_proton": {"on": "O", "ωB97M-V_charge_e": 0.439, "B3LYP-D4_bond_length_Å": 0.971}, "ωB97M-V_levels_eV": {"highest filled": -10.656, "lowest empty": 0.674}, "ωB97M-V_dipole_D": 10.94, "ωB97M-V_SMD_solvation_energy_kJ_per_mol": -161.8, "CCSD_T1_diagnostic": 0.0158, "B3LYP-D4_zero_point_energy_kJ_per_mol": 282.4, "symmetry_number": 1, "searched": {"relaxations by the learned potential": 176, "constitutions ranked by DFT": 16, "forms that DFT began to relax": 9}, "other_forms": [{"form": "[Hf(CHO₂)(OH)₃(H₂O)]", "spin": "singlet", "shape": "octahedral", "donors": {"carboxyl O of CHO₂": 2, "H₂O": 1, "OH": 3}, "free_energy_above_it_with_no_outer_waters_kJ_per_mol": {"ωB97M-V": 11.2, "PBE0-D3(BJ)": 13.4, "r²SCAN-D4": 15.0, "LC-ωPBE-D3(BJ)": 10.0}}], "B3LYP-D4_harmonic_wavenumbers_cm⁻¹": "63i 36 70 94 106 127 130 138 157 172 181 183 198 211 226 239 269 306 317 334 350 373 385 405 527 547 551 595 599 747 934 1069 1356 1398 1571 1575 1616 3032 3122 3749 3797 3825 3841 3843 3844", "B3LYP-D4_atoms_Å": "Hf 0.000 0.000 0.000; O -1.844 -0.984 -0.625; C -2.714 -1.805 -0.170; O -2.688 -2.328 0.958; H -3.547 -2.049 -0.861; O 1.770 0.254 0.908; O -0.992 1.637 0.581; O 0.508 0.616 -1.841; O -0.541 -1.140 1.925; O 0.797 -2.117 -0.597; H 2.038 -0.084 1.773; H -0.780 2.217 1.324; H 1.033 0.131 -2.492; H -1.349 -1.704 1.742; H 0.135 -1.722 2.306; H 0.173 -2.862 -0.568; H 1.604 -2.426 -0.154", "its_clusters_with_outer_waters": [{"hydrogen_bonds_given_to_the_outer_waters": 6, "hydrogen_bonds_taken_from_them": 5, "ωB97M-V_charge_on_them_e": 0.09, "B3LYP-D4_bonds_to_the_centre_Å": {"carboxyl O of CHO₂": [2.19], "OH": [2.014, 2.018, 2.024], "H₂O": [2.275, 2.308]}, "ωB97M-V_chemical_potential_less_that_with_no_outer_waters_kJ_per_mol": -8.5}], "the_first_cluster's_B3LYP-D4_atoms_Å": "Hf 0.000 0.000 0.000; O -1.836 -1.174 0.218; C -2.482 -1.826 1.104; O -2.042 -2.141 2.228; H -3.513 -2.129 0.823; O 1.835 0.811 0.177; O -1.014 1.689 0.440; O -0.127 0.004 -2.020; O 0.116 -0.477 2.222; O 1.009 -2.073 -0.100; H 2.161 1.186 1.025; H -0.532 2.347 0.992; H 0.117 -0.797 -2.521; H -0.561 -1.159 2.453; H 0.996 -0.763 2.585; H 0.586 -2.804 0.434; H 1.968 -2.092 0.174; O 5.883 1.924 -0.394; H 5.267 1.185 -0.645; H 6.774 1.552 -0.480; O 4.093 -0.037 -0.934; H 3.235 0.331 -0.572; H 3.884 -0.272 -1.872; O 1.588 1.637 -3.367; H 1.989 2.256 -2.738; H 0.927 1.125 -2.831; O 2.612 -1.030 3.038; H 2.816 -1.565 3.820; H 3.055 -1.471 2.272; O 0.460 3.312 2.202; H 1.271 2.784 2.384; H 0.785 4.154 1.849; O 2.723 1.737 2.654; H 2.781 0.802 2.946; H 3.652 2.048 2.513; O -0.042 -4.006 1.434; H 0.615 -4.284 2.092; H -0.704 -3.489 1.936; O 1.211 -2.414 -2.861; H 0.984 -3.284 -3.223; H 1.146 -2.498 -1.884; O 3.578 -2.082 0.704; H 4.105 -2.885 0.580; H 3.937 -1.399 0.073; O 3.261 -0.604 -3.495; H 2.598 -1.312 -3.336; H 2.718 0.218 -3.551; O -3.138 1.356 2.162; H -2.888 0.629 2.750; H -2.378 1.436 1.532; O 5.282 2.590 2.189; H 5.524 2.376 1.252; H 5.361 3.554 2.257"}], "run_times": ["a search by a learned potential (OrbMol-v2, with a cheap continuum), with single points by B3LYP-D4 in C-PCM water in PySCF, 3 runs (3 to 18 atoms): 18 to 164 s each on 8 vCPUs (AMD EPYC).", "relaxation of the likeliest forms by B3LYP-D4 in C-PCM water, in PySCF, 2 runs (18 to 23 atoms): 314 to 979 s each on 8 vCPUs (AMD EPYC, Intel Xeon).", "a search by a learned potential (OrbMol-v2, with a cheap continuum), with single points and forces by B3LYP-D4 in C-PCM water in PySCF, 2 runs (21 to 23 atoms): 214 to 590 s each on 8 vCPUs (AMD EPYC, Intel Xeon).", "relaxation of the likeliest forms by B3LYP-D4 in C-PCM water, in PySCF, 2 runs (3 to 5 atoms): 17 to 30 s each on 4 vCPUs (AMD EPYC).", "vibrations by B3LYP-D4 in C-PCM water, in PySCF, 3 runs (3 to 12 atoms): 5 to 464 s each on 4 vCPUs (AMD EPYC).", "def2-TZVPD single points in PySCF, in four functionals in SMD water, and in ωB97M-V also in C-PCM and a vacuum, 11 runs (3 to 20 atoms): 11 to 704 s each on 4 vCPUs (AMD EPYC).", "vibrations by B3LYP-D4 in C-PCM water, in PySCF, 3 runs (14 to 17 atoms): 211 to 255 s each on 16 vCPUs (AMD EPYC, Intel Xeon).", "a search for forms with more bound waters by a learned potential (OrbMol-v2, with a cheap continuum), with single points by B3LYP-D4 in C-PCM water in PySCF, 2 runs (21 to 23 atoms): 96 to 107 s each on 8 vCPUs (AMD EPYC, Intel Xeon).", "a search of outer waters by a learned potential (OrbMol-v2, with a cheap continuum), 7 runs (41 to 53 atoms): 575 to 950 s each on 32 vCPUs (AMD EPYC, Intel Xeon).", "relaxation with outer waters by B3LYP-D4 in C-PCM water, in PySCF, 11 runs (41 to 53 atoms): 276 to 1,146 s each on 16 vCPUs (AMD EPYC, Intel Xeon).", "a search of outer waters by a learned potential (OrbMol-v2, with a cheap continuum), with a closed-shell stand-in for the centre, 4 runs (51 to 53 atoms): 645 to 1,184 s each on 32 vCPUs (AMD EPYC, Intel Xeon).", "vibrations with outer waters by B3LYP-D4 in C-PCM water, in PySCF, 11 runs (41 to 53 atoms): 735 to 4,497 s each on 32 vCPUs (AMD EPYC, Intel Xeon).", "def2-TZVPD single points in PySCF, in three functionals in SMD water, 4 runs (51 to 53 atoms): 943 to 1,429 s each on 16 vCPUs (AMD EPYC, Intel Xeon).", "def2-TZVPD single points in PySCF, in three functionals in SMD water, 3 runs (41 atoms): 906 to 954 s each on 8 vCPUs (AMD EPYC)."]}